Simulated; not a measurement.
{"formula": "Ba3Ag4Bi4", "space_group": "Immm", "property": "relaxed structure and formation energy", "method": {"name": "r²SCAN+rVV10", "program": "our DFT code"}, "notes": ["A learned potential took the relaxation's first steps, and DFT finished it. No distortion of lower symmetry was looked for, except any that an order of spins or orbitals brings, so the crystal may be unstable against one.", "The values with spin–orbit coupling rest on a further run, with no atom moved. All the others leave it out. In our tests on six compounds, our DFT code and VASP differed by 0.01 eV per atom on average in the coupling's effect on the formation energy.", "The hull is built from a list of measured and predicted phases of these elements, in the same method. Most of those were relaxed by a learned potential and then loosely by DFT, which in a few left the potential's cell as it was.", "In our tests the cohesive energies of 22 transition metals missed by 0.4 eV per atom on average, and a compound carries its elements' errors in proportion.", "Without spin–orbit coupling, which lowers free atoms of Tl, Pb, Bi and Po, the cohesive energy is too high.", "The states at the Fermi level are averaged over about 0.1 eV.", "A label such as Ba1 counts that element's sites, in the structure's order.", "The formation energy is relative to bcc Ba, fcc Ag and rhombohedral Bi.", "Our list of phases has no other structure of this formula, so none was compared."], "values": {"formation_energy_eV_per_atom": -0.637, "energy_above_hull_meV_per_atom": 17, "cohesive_energy_eV_per_atom": 3.32, "band_gap_eV": 0.0, "states_at_fermi_level_per_eV_per_atom": 0.16, "unenhanced_sommerfeld_coefficient_mJ_per_K2_per_mol_of_atoms": 0.37, "density_g_per_cm3": 8.55, "volume_Å3_per_atom": 29.67, "magnetic_order": "none", "formation_energy_with_spin_orbit_eV_per_atom": -0.626, "band_gap_with_spin_orbit_eV": 0.0, "states_at_fermi_level_with_spin_orbit_per_eV_per_atom": 0.17, "dimensions_of_bonding": 3, "is_polar": false, "nearest_neighbours_Å": {"Ag–Ag": 2.83, "Ag–Bi": 2.93, "Ba–Bi": 3.46}, "neighbours": {"Ba1": "6 Bi (4 at 3.46 and 2 at 3.61 Å), 8 Ag at 4.05 Å and 4 Ba at 4.41 Å", "Ba2": "8 Bi (2 at 3.57, 4 at 3.71 and 2 at 4.07 Å), 6 Ag (4 at 3.57 and 2 at 3.58 Å) and 3 Ba at 4.41 Å", "Ag": "1 Ag at 2.83 Å, 4 Bi (1 at 2.93, 2 at 3.05 and 1 at 3.06 Å) and 3 Ba (2 at 3.57 and 1 at 3.58 Å)", "Bi1": "2 Ag at 2.93 Å, 1 Bi at 3.02 Å and 6 Ba (2 at 3.46 and 4 at 3.71 Å)", "Bi2": "6 Ag (4 at 3.05 and 2 at 3.06 Å) and 5 Ba (2 at 3.57, 1 at 3.61 and 2 at 4.07 Å)"}, "lowest_mixture_of_other_formulas": [{"formula": "BaAgBi", "space_group": "P6_3/mmc", "share_of_atoms": 0.545, "formation_energy_eV_per_atom": -0.791, "structure_is_from": "the Materials Project"}, {"formula": "BaBi2", "space_group": "P2_1/m", "share_of_atoms": 0.273, "formation_energy_eV_per_atom": -0.817, "structure_is_by_analogy": true}, {"formula": "Ag", "share_of_atoms": 0.182}], "energy_above_that_mixture_meV_per_atom": 17}, "structure": {"cell": {"a": 5.152, "b": 7.645, "c": 16.569}, "sites": [["Ba", "2a", 0, 0, 0], ["Ba", "4j", 0.5, 0, 0.3668], ["Ag", "8l", 0, 0.315, 0.3317], ["Bi", "4h", 0, 0.1976, 0.5], ["Bi", "4i", 0, 0, 0.218]], "relaxed_in": "r²SCAN+rVV10", "before_relaxation": {"source": "a calculated one, made by putting other elements into a structure from the Materials Project or the Crystallography Open Database and relaxing it with the learned potential PET-OMat", "space_group": "Immm", "cell": {"a": 5.165, "b": 7.863, "c": 16.884}, "sites": [["Ba", "2a", 0, 0, 0], ["Ba", "4j", 0.5, 0, 0.3661], ["Ag", "8l", 0, 0.3151, 0.332], ["Bi", "4h", 0, 0.1965, 0.5], ["Bi", "4i", 0, 0, 0.2174]]}}, "notes_on_the_results": {"notes": ["No lower state came from starting with parallel spins.", "Its electrons could fill whole bands, but these overlap the next by at least 0.76 eV."], "on_the_method": {"known_error": "On compounds with a large volume per atom in our tests, it missed measured formation enthalpies by 0.06 eV per atom and volumes by 1.7% on average. Its competing phases and elements may have used any of our builds. Put on one zero, their energies agreed within 0.13 meV per atom in nine of ten, but about one magnetic run in fifty ended in another state."}}, "run_times": {"relaxation_and_ground_state": ["The learned potential PET-MAD, first guess at the structure, which DFT may not use (11 atoms): 12 s on 4 vCPUs (AMD EPYC).", "Our DFT code, r²SCAN+rVV10 single point, 2 runs (11 atoms): 15 s (36 k-points, spin-polarised) and 15 s (120 k-points, light settings) on 4 vCPUs (AMD EPYC).", "Our DFT code, r²SCAN+rVV10 single point, 3 runs (11 atoms): from 9 s (120 k-points, spin-polarised, light settings) to 12 s (320 k-points) on 16 vCPUs (AMD EPYC), summing to 31 s.", "Our DFT code, r²SCAN+rVV10 relaxation (11 atoms, 135 k-points, 6 steps): 18 s on 16 vCPUs (AMD EPYC).", "Our DFT code, r²SCAN+rVV10 single point with band energies, 4 runs (11 atoms, 135 k-points): from 10 s (bands at 33 k-points) to 26 s (bands at 410 k-points) on 16 vCPUs (AMD EPYC), summing to 64 s.", "Our DFT code, r²SCAN+rVV10 single point with density of states (11 atoms, 72 k-points, 576-point k-mesh for the density of states): 12 s on 16 vCPUs (AMD EPYC).", "Our DFT code, r²SCAN+rVV10+SOC single point with density of states (11 atoms, 72 k-points, 576-point k-mesh for the density of states): 39 s on 16 vCPUs (AMD EPYC).", "Together these used 47 vCPU-minutes."]}}